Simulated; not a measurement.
{"formula": "Ca3Au2In", "space_group": "P4/mmm", "property": "Mössbauer parameters", "of": {"nucleus": "197Au"}, "method": {"name": "r²SCAN", "program": "dft", "known_error": "Those of linear gold(I) were 11 to 38% too small, and those of square-planar gold(III) up to 1.9 mm/s off, most of all where the measured one is near zero."}, "notes": ["Spin–orbit coupling is left out, which can move the gradients at and beside Au and In. In our tests it moved some heavy elements' by next to nothing, and Bi's in Bi₂Se₃ by over half.", "The line was fitted to shifts from −1.47 to +2.45 mm/s, so one outside that range may be further off."], "caution": "Some of these results are doubtful; see the notes after them.", "values": {"sites": {"Au": {"isomer_shift_mm_per_s": null, "quadrupole_splitting_mm_per_s": -0.02}}}, "structure": {"cell": {"a": 3.602, "c": 11.582}, "sites": [["Ca", "1a", 0, 0, 0], ["Ca", "2g", 0, 0, 0.3132], ["Au", "2h", 0.5, 0.5, 0.1594], ["In", "1d", 0.5, 0.5, 0.5]], "relaxed_in": "r²SCAN", "starting_structure": "a calculated one from the Alexandria database"}, "ground_state": {"method": "r²SCAN", "program": "dft", "energy_above_hull_meV_per_atom": 32, "magnetic_order": "none"}, "notes_on_the_results": {"notes": ["The parameters are for atoms at rest. Velocities are for the γ ray of 77.3 keV. The splitting has the sign of eQVzz, for the ground level's tabulated quadrupole moment Q of +547 mb (Stone, IAEA, INDC(NDS)-0833, 2021).", "At Au the isomer shift comes out as +6.51 mm/s.", "At Au, a coarser mesh of k-points changes the quadrupole splitting by 0.02 mm/s.", "So its gradient, in 10²¹ V/m², isn't given as a value: Vzz = −0.187 along c and η = 0.", "By Löwdin's projections in the DFT code, Au's d orbitals hold 9.71 electrons, and dxy + dx²−y² − (dxz + dyz)/2 − dz² is 0.00, with z along the axis of Vzz. These counts move charge from anions to cations, so they compare only between sites with like neighbours, and to about 0.03 electron. A positive imbalance makes Vzz more positive, but uneven p orbitals, which aren't counted, often outweigh it.", "The isomer shift is against a source in Pt, from the density at the nucleus by a straight line that is fitted to the measured shifts of 12 sites. It misses those by nearly a fifth of their range, so the shift isn't given as a value."]}, "run_times": {"this_property": ["r²SCAN single point with electric field gradients (6 atoms, 2,560 k-points): 2.1 min on 4 vCPUs (Intel Xeon).", "r²SCAN single point with electric field gradients on a coarser k-mesh as a check (6 atoms, 1,296 k-points): 17 s on 4 vCPUs (Intel Xeon).", "r²SCAN single point (6 atoms, 588 k-points): 14 s on 4 vCPUs (AMD EPYC).", "Together these used 10 vCPU-minutes."]}}